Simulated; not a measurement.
{"formula": "VIr3", "space_group": "Pm-3m", "property": "Raman spectrum", "method": {"name": "harmonic modes at Γ, from force constants by perturbation theory in r²SCAN", "program": "The DFT code, with our own scripts for the modes and their symmetries", "known_error": "In our tests on 8 metals, half of 23 measured Raman lines were met within 2.1%, but three were 13 to 15% off."}, "notes": ["The k-points can move a metal's low modes far: in our tests a denser mesh raised one by half in one metal, and made a large imaginary one real in another.", "The values leave out spin–orbit coupling.", "The remaining notes are on the crystal's structure and ground state.", "A real form can lie above another if it is made at high pressure or temperature. DFT can also misrank two forms, as r²SCAN puts rutile above anatase, and hcp Co above bcc."], "caution": "The crystal's structure or ground state is in some doubt; see the notes after the results.", "structure": {"cell": {"a": 3.81}, "sites": [["V", "1a", 0, 0, 0], ["Ir", "3c", 0, 0.5, 0.5]], "relaxed_in": "r²SCAN", "starting_structure": "a measured one from the Crystallography Open Database"}, "values": {"lines_allowed_by_symmetry": 0, "strongest_line_cm-1": null, "strongest_line_percent_of_area": null, "strongest_line_efficiency_1e-9_per_cm_per_sr": 0, "total_efficiency_1e-9_per_cm_per_sr": 0, "lines": [], "optical_modes_by_where_symmetry_allows_them": {"infrared": "2T1u", "neither Raman nor infrared": "T2u"}}, "ground_state": {"method": "r²SCAN", "program": "dft", "energy_above_hull_meV_per_atom": 19, "magnetic_order": "none"}, "notes_on_the_results": {"notes": ["There is no first-order Raman line. Weaker scattering by pairs of phonons isn't calculated.", "A separate calculation of its harmonic spectrum, by frozen waves, found no imaginary mode at its own wavevectors.", "The remaining notes are on the crystal's structure and ground state.", "The crystal lies 19 meV per atom above another structure of this formula, one from the Materials Project in space group P6_3/mmc."]}, "run_times": {"this_property": ["r²SCAN DFPT Γ-point phonons with their ground state (4 atoms, 3,456 k-points): 2.2 min on 16 vCPUs (AMD EPYC)."]}}